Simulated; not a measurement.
{"formula": "Cu2MgSiTe4", "space_group": "I-42m", "property": "surface energy and band edges", "of": {"face": "(1 0 1)", "termination": "half a plane of Mg, with Te at 0.73 Å beneath it as cut"}, "method": {"name": "r²SCAN+rVV10 on a slab, with HSE06 for the band edges that are marked so", "program": "dft", "known_error": "In our tests on ten faces, ionisation energies were on average 0.4 eV off in HSE06 and 0.8 in r²SCAN, and up to 1.1 and 1.7 too low (MgO), and seven faces' affinities 0.3 and 0.4 eV off on average, and up to 0.9 and 1.2; the surface energy is untested."}, "notes": ["The cut leaves half of one plane on each side, and a face that ends in a whole plane can have very different values.", "The cut breaks 4.9 Cu–Te (2.56 Å) and 4.9 Mg–Te (2.80 Å) bonds per nm², for the two new faces together.", "The slab is bare and stoichiometric. A learned potential (PET-OMat) chose its cut and starting positions, from which r²SCAN+rVV10 relaxed it, with its middle held. A reconstruction may have been missed.", "The remaining notes are on the crystal's structure and ground state.", "r²SCAN+rVV10 puts Cu's and Ag's filled d levels too high, so such a compound's gap is typically 0.6 to 1.1 eV too narrow, and can close.", "With spin–orbit coupling a gap in r²SCAN+rVV10 is usually too narrow, so it needn't be nearer the real one than the gap without."], "caution": "Some of these results are doubtful; see the notes after them.", "structure": {"cell": {"a": 6.11, "c": 11.741}, "sites": [["Cu", "4d", 0, 0.5, 0.25], ["Mg", "2a", 0, 0, 0], ["Si", "2b", 0, 0, 0.5], ["Te", "8i", 0.232, 0.232, 0.3667]], "relaxed_in": "r²SCAN+rVV10", "starting_structure": "a calculated one, made by putting other elements into a structure from the Materials Project or the Crystallography Open Database and relaxing it with the learned potential PET-OMat", "slab": {"atoms": 64, "thickness_A": 21.7, "surface_cell": {"a": 6.11, "b": 13.24, "gamma": 90.0}}}, "values": {"surface_energy_J_per_m2": 0.55, "ionisation_energy_eV": 5.06, "electron_affinity_eV": 4.04, "ionisation_energy_hse06_eV": 5.49, "electron_affinity_hse06_eV": 3.92, "gap_at_face_eV": 1.02, "tensile_surface_stress_averaged_over_directions_N_per_m": 0.3, "outer_atoms_move_out_from_slab_middle_A": {"Mg": -1.89}}, "ground_state": {"method": "r²SCAN+rVV10", "program": "dft", "energy_above_hull_meV_per_atom": 25, "magnetic_order": "none"}, "notes_on_the_results": {"notes": ["Relaxing forms new Cu–Mg bonds of 2.66 Å.", "It moves Mg atoms by up to 2.4 Å, so the values are of a face that has rearranged, and may no longer end as it was cut.", "The values leave out spin–orbit coupling, which takes the crystal's gap from 1.02 to 0.87 eV, and can move both band edges.", "Another cut of this face gives 0.53 J/m², as the mean of its two sides."]}, "run_times": {"this_property": ["The learned potential PET-OMat, first guess at the structure, which DFT may not use (8 atoms): 9 s on 4 vCPUs (Intel Xeon).", "The learned potential PET-OMat, screening and relaxations of candidate slabs, 3 runs (at most 128 atoms): from 53 s (1 face) to 5.1 min (13 faces) on 16 vCPUs (AMD EPYC), summing to 6.9 min.", "r²SCAN+rVV10 relaxation in a fixed cell, 2 runs (cell with vacuum, 5 steps): 14 s (24 atoms, 9 k-points) and 66 s (48 atoms, 6 k-points) on 16 vCPUs.", "r²SCAN+rVV10 single point, 4 runs: from 18 s (8 atoms, 80 k-points) to 1.9 min (24 atoms, 16 k-points, cell with vacuum) on 4 vCPUs, summing to 4.8 min.", "r²SCAN+rVV10 relaxation in a fixed cell, 9 runs (cell with vacuum): from 16 s (32 atoms, 9 k-points, 2 steps) to 1.8 min (64 atoms, 6 k-points, 5 steps) on 16 vCPUs (AMD EPYC), summing to 7.8 min.", "r²SCAN+rVV10 single point, 16 runs: from 17 s (24 atoms, 9 k-points, cell with vacuum) to 3.5 min (64 atoms, 40 k-points, cell with vacuum) on 16 vCPUs (AMD EPYC), summing to 14 min.", "r²SCAN+rVV10 single point, 6 runs: from 10 s (8 atoms, 54 k-points) to 45 s (48 atoms, 2 k-points, cell with vacuum) on 4 vCPUs (AMD EPYC), summing to 2.8 min.", "r²SCAN+rVV10 single point with band energies, 4 runs (cell with vacuum): from 30 s (32 atoms, 16 k-points, bands at 16 k-points) to 3.2 min (64 atoms, 12 k-points, bands at 17 k-points) on 16 vCPUs (AMD EPYC), summing to 7.4 min.", "r²SCAN+rVV10 single point with band energies, 2 runs (8 atoms, bands at 1 k-point): 8 s (32 k-points) and 10 s (75 k-points) on 4 vCPUs (AMD EPYC).", "HSE06 single point with band energies (8 atoms, 75 k-points, bands at 4 k-points): 23 s on 16 vCPUs (AMD EPYC).", "HSE06 single point, 5 runs (cell with vacuum): from 20 s (24 atoms, 4 k-points) to 4.9 min (48 atoms, 6 k-points) on 16 vCPUs (AMD EPYC), summing to 8.8 min.", "Together these used 13 vCPU-hours.", "These runs were for 5 cuts of its faces together."]}}